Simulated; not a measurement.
{"formula": "InPS4", "space_group": "P-1", "property": "Bader charges", "method": {"name": "r²SCAN+rVV10, with Bader's analysis of the density", "program": "our DFT code", "known_error": "In our tests on over 100 crystals, our DFT code's and VASP's mean charges of an element differed by 0.01 e in the median, and by about 0.3 e at most, in perchlorates, where our DFT code's match a calculation with all the electrons."}, "notes": ["A Bader charge is not an oxidation state: in a salt it's usually smaller, and in an alloy it also counts how the atoms share the space.", "Our own script averages the atoms' charges, and gives any maximum of the density on a bond between two like atoms of a non-metal or metalloid to those atoms.", "The remaining notes are on the crystal's structure and ground state.", "The gap in r²SCAN+rVV10 is typically 20 to 30% too narrow, by our tests."], "caution": "The crystal's structure or ground state is in some doubt; see the notes after the results.", "structure": {"cell": {"a": 6.25, "b": 6.579, "c": 6.873, "alpha": 89.97, "beta": 99.62, "gamma": 91}, "sites": [["In", "2i", 0.2243, 0.37, 0.3624], ["P", "2i", 0.2928, 0.7152, 0.7187], ["S", "2i", 0.0856, 0.7483, 0.9129], ["S", "2i", 0.1003, 0.7445, 0.4395], ["S", "2i", 0.4278, 0.4251, 0.7338], ["S", "2i", 0.4522, 0.0875, 0.2426]], "relaxed_in": "r²SCAN+rVV10", "starting_structure": "a calculated one from the Alexandria database"}, "values": {"mean_charges_e": {"In": 1.46, "P": 1.5, "S": -0.74}, "mean_basin_volumes_Å3": {"In": 16.0, "P": 10.3, "S": 28.2}}, "ground_state": {"method": "r²SCAN+rVV10", "program": "our DFT code", "energy_above_hull_meV_per_atom": 32, "magnetic_order": "none"}, "repeats": [{"of": "Bader's analysis", "report": ["The program critic2 divided VASP's r²SCAN+rVV10 density of our DFT code's structure among the atoms by Bader's method.", "Bader charges, in e, as each element's mean: In +1.44, P +1.57 and S −0.75."]}], "notes_on_the_results": {"notes": ["The remaining notes are on the crystal's structure and ground state.", "Another structure of this formula, a measured one (COD 2106498) in space group I-4, lies 31 meV per atom below the crystal."]}, "run_times": {"this_property": ["Our DFT code, r²SCAN+rVV10 single point with Bader charges (12 atoms, 144 k-points): 8 s on 16 vCPUs (AMD EPYC)."]}}